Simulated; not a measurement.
{"fragment": "SiBrI", "formula": "SiBrI", "face": "Mo₅Si₃(110)", "about": "Part of a network of reactions for the thermal atomic layer deposition of Mo5Si3 on itself. The slab was cut from the crystal at rev-vdW-DF2's lattice (a = 9.661, c = 4.905 Å), and is 6.8 Å thick, with its lowest 39% of atoms held and Si outermost. In rev-vdW-DF2 it had the lowest surface energy of 18 endings of 3 low-index faces that aren't polar, each in its smallest cell, at chemical potentials midway between those of the film's equilibria with its two neighbouring solids. In rev-vdW-DF2's tests of this slab with Cl, CO and an adatom, a finer k-mesh than the energies' moved an energy of adsorption by up to 0.01 eV (0.7%), a wider cell (where the site was the same) by 0.010 eV (0.5%), and more held layers by 0.11 eV (5.8%), where the percentages are of those energies' mean size.", "method": "Plane-wave PAW DFT. rev-vdW-DF2 made the structures and vibrations, from starts that learned potentials proposed, and r²SCAN+rVV10, optB88-vdW and RPBE are single points on those structures. optB88-vdW is close kin to rev-vdW-DF2, so their agreement shows little, and RPBE has no dispersion, so it binds large fragments too weakly. A star marks what is adsorbed. Each fragment is alone in its cell on a clean face, where a film that grows is crowded and rough. Energies are electronic, with no zero-point energy unless they say so. The slab is Mo30Si24, with its lowest 21 atoms held, in a cell of 1.01 nm² by 25 Å, with a dipole correction. Its k-mesh is 2×2 shifted for structures and 3×3 for energies, which are extrapolated from a Gaussian smearing of 0.2 eV. Each energy had a search for lower electronic states. rev-vdW-DF2's also tested for a magnet, and the other methods have spin only where it found one. Free molecules and solids were relaxed in rev-vdW-DF2 too, in cells and meshes of their own, and each method has one cutoff for them and the slab. Atoms count as bonded within 1.22 times the sum of their covalent radii plus 0.1 Å, and hollows of different stacking aren't told apart. Wavenumbers are with the slab held still, so by the reduced mass the stretch of a bond to one of its atoms is too low, by up to about half where that atom is much the lighter.", "search": "The learned potential PET-MAD relaxed 112 starts, which were made by docking it at random sites. It then tried 64 changes to the lowest. Another learned potential relaxed 144 more starts. DFT relaxed 2 of the proposed structures.", "known_errors": ["Against 9 binding energies of H, O and small molecules on Ru, Rh and Ir, derived from measurements, the mean absolute error was 0.33 eV (29% of the mean size) in rev-vdW-DF2, 0.49 (43%) in r²SCAN+rVV10, 0.33 (29%) in optB88-vdW and 0.29 (25%) in RPBE. In rev-vdW-DF2, all of them were too strong. RPBE's error is mostly that of NH₃ and two alkanes, which it binds too weakly or not at all. In rev-vdW-DF2, 7 differences between them of over 0.2 eV (0.61 on average) were 25% off, and 100% had the right sign. So rev-vdW-DF2 missed our pass mark (0.2 eV and 25%, with differences under 50% off and 85% right in sign). Trends between faces are barely tested. No measured case had a halogen, a precursor or a large ligand, or was on Mo or a compound.", "A random 75 early fragments were searched again, about three times as hard and from another seed. In rev-vdW-DF2 that found a state over 0.1 eV lower (3% of a mean formation energy) in 6 of them, by at most 0.8 eV. The larger ones among them had had about 50 to 65 starts on PET-MAD, where later ones have 112."], "first_starts_that_became_something_else_on_PET-MAD": {"Br* + I* + Si*": 23, "SiBr* + I*": 17, "SiI* + Br*": 11}, "formation_energy_eV": {"reaction": "HBr(g) + SiH4(g) + HI(g) → SiBrI* + 3 H2(g)", "rev-vdW-DF2": -2.88, "r²SCAN+rVV10": -2.92, "optB88-vdW": -2.92, "RPBE": -1.9, "range": "1.02 eV, 38% of their mean size (0.04 eV without RPBE)", "signs": "agree"}, "in_rev-vdW-DF2": {"bonded": "Si to 2 Mo", "bonds_to_the_slab_Å": {"Si2–Mo(s)": [2.5, 2.5]}, "own_bonds_Å": {"Br1–Si2": 2.28, "Si2–I3": 2.51}, "bader_charge_e": -0.28, "bader_charges_e": {"Br1": -0.64, "Si2": 0.82, "I3": -0.46}, "work_function_eV": {"clean": 4.92, "with_it": 5.37}, "d_band_centre_of_the_bonded_atoms_when_clean_eV": -0.32, "largest_move_of_a_slab_atom_Å": 0.14, "wavenumbers_cm-1": "21 27 39 63 77 136 210 343 416", "poses_and_their_eV_above_it_on_the_structures_mesh": [["Si to 2 Mo", 0.0], ["Si to 2 Si; I to 1 Mo", 0.44]], "structure_Å": "Br1 0.00 0.00 2.61; Si2 -1.30 1.21 1.18; I3 -2.77 2.57 2.71; Mo(s) -0.35 2.24 -0.88; Mo(s) -2.26 0.18 -0.88"}, "run_times": ["a search for a fragment's poses with the learned potential PET-MAD (57 atoms): 357 s on 16 vCPUs (AMD EPYC).", "relaxations with a learned potential, and not DFT (57 atoms): 18 s on one shared H100.", "rev-vdW-DF2 relaxation of a slab, 3 runs (54 to 57 atoms): 20 to 136 s each on 16 vCPUs (AMD EPYC, Intel Xeon).", "rev-vdW-DF2 single point on a slab, with a search for lower electronic states, 3 runs (54 to 57 atoms): 17 to 134 s each on 16 vCPUs (AMD EPYC, Intel Xeon).", "r²SCAN+rVV10 single point on a slab, with a search for lower electronic states, 2 runs (54 to 57 atoms): 51 to 73 s each on 16 vCPUs (AMD EPYC).", "optB88-vdW single point on a slab, with a search for lower electronic states, 2 runs (54 to 57 atoms): 29 to 41 s each on 16 vCPUs (AMD EPYC, Intel Xeon).", "RPBE single point on a slab, with a search for lower electronic states, 2 runs (54 to 57 atoms): 41 to 50 s each on 16 vCPUs (AMD EPYC, Intel Xeon).", "rev-vdW-DF2 force constants of an adsorbate by finite differences in the DFT code (57 atoms): 183 s on 16 vCPUs (Intel Xeon)."]}